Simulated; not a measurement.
{"material": "V₃Rh on GaAs(001)", "family": "metallic compounds on III–V and II–VI semiconductors", "design": {"semiconductor": "GaAs", "face": "(001)", "contact": "V3Rh"}, "name": "V₃Rh on GaAs(001)", "semiconductor": "GaAs", "semiconductor_face": "(001)", "contact": "V3Rh", "contact_structure": "relaxed from COD 1538188", "contact_space_group": "Pm-3n", "spin": "none, so any magnetic order is left out", "terminating_element": null, "segregated_element": null, "method": "Periodic cells of alternating semiconductor and contact, each with two interfaces and its own orientation of the contact, which takes the strain. The learned potential PET-MAD chose each cell's endings and arrangement. Our DFT code then relaxed all but the semiconductor's middle in r²SCAN (PAW, 480 eV). A barrier joins r²SCAN's Fermi level to the bulk's HSE06 band edges through the electrostatic potential in that middle, with spin–orbit coupling in the valence edge. It and the interface energy are means of the cell's two interfaces. The interface energy is against the bulk semiconductor and the strained contact, whose strain energy is the learned potential's, at the chemical potentials given, which are in the middle of any range that is left free, and against the pure element for any added atoms. That with no reservoir has each cell at the potentials that favour it least, of those that the two crystals allow. A relaxation has settled once its forces are under 0.12 eV/Å and the next step promises under 0.03 eV, or once they are under 0.35 eV/Å and two steps have gained under 0.03 eV.", "check_against_measurements": {"summary": "This method failed its comparison with measurements on such contacts. Against 47 published barriers of cleanly laid contacts on III–V crystals, nearly all pure metals and two on an antimony-covered face, it was 0.30 eV off (root mean square), and 0.19 eV too low on average. The difference between two contacts on one crystal was 0.22 eV off, which is worse than the 0.17 eV of predicting none, though the difference between two semiconductors under one metal did beat that. These compounds, the ordered alloys and interface energies are unchecked. So these values are this method's, and aren't known to be a real contact's.", "properties": {}}, "notes": ["with one cell, the barrier is that of the arrangement found, and another search could give a different one", "arsenic's chemical potential is against its layers as r²SCAN relaxed them, which lie much further apart than in grey arsenic", "every interface is clean and at 0 K; the search lets the outer 3 to 4 Å of each crystal mix, which for a reactive metal can take up most or all of the contact, as that may be only 11 Å thick", "the search is short and can miss the lowest arrangement, and the barriers have no image lowering or band bending", "the k-mesh is shifted to leave out the zone's centre, so states at a band's very edge aren't sampled; a negative barrier means that the Fermi level lies in the band, and its size is rough", "VASP supplied the band edges' small steps from the k-mesh to the true extrema, and the spin–orbit shift"], "caution": "Some of these results are doubtful; see the notes after them.", "electron_barrier_eV": 0.71, "hole_barrier_eV": 0.51, "hse06_band_gap_eV": 1.23, "interface_energy_J_per_m2": 0.7, "interface_energy_with_no_reservoir_J_per_m2": 1.27, "values_are": "means over the cells", "cells_without_a_result": 0, "barrier_standard_error_eV": 0.14, "barrier_standard_error_is": "from the 0.14 eV by which such a contact's cells usually scatter", "chemical_potentials_against_the_elements_eV": {"Ga": -0.45, "As": -0.45, "V": -0.24, "Rh": -0.73}, "cells": [{"contact_face": "(110)", "contact_strains_percent": [3.5, -2.5], "area_angstrom2": 96.5, "formula": "As54Ga47Rh19V72", "electron_barrier_eV": 0.71, "hole_barrier_eV": 0.51, "interface_energy_J_per_m2": 0.7, "rough_electron_barriers_at_the_semiconductors_upper_and_lower_faces_from_the_field_in_its_middle_eV": [0.62, 0.81], "k_mesh": [4, 2, 1], "largest_force_eV_per_angstrom": 0.11, "relaxation_settled": true, "thickest_mixed_layer_angstrom": 1.1, "contact_atoms": 91, "contact_atoms_over_3.6_angstrom_from_the_semiconductors": 54, "structure_from_the_learned_potential": {"lattice_angstrom": [[8.019, 0.0, 0.0], [0.0, 12.029, 0.0], [0.473, -2.079, 36.457]], "species": ["Rh", "Rh", "Rh", "Rh", "Rh", "Rh", "V", "V", "V", "V", "V", "V", "V", "V", "V", "V", "V", "V", "V", "V", "V", "V", "V", "V", "As", "As", "As", "As", "As", "As", "Ga", "Ga", "Ga", "Ga", "Ga", "Ga", "As", "As", "As", "As", "As", "As", "Ga", "Ga", "Ga", "Ga", "Ga", "Ga", "As", "As", "As", "As", "As", "As", "Ga", "Ga", "Ga", "Ga", "Ga", "Ga", "As", "As", "As", "As", "As", "As", "Ga", "Ga", "Ga", "Ga", "Ga", "Ga", "As", "As", "As", "As", "As", "As", "Ga", "Ga", "Ga", "Ga", "Ga", "Ga", "As", "As", "As", "As", "As", "As", "Ga", "Ga", "Ga", "Ga", "Ga", "Ga", "As", "As", "As", "As", "As", "As", "Ga", "Ga", "Ga", "Ga", "Ga", "Ga", "As", "As", "As", "As", "As", "As", "Ga", "Ga", "Ga", "Ga", "Ga", "Rh", "As", "As", "As", "As", "As", "As", "V", "V", "V", "V", "V", "V", "V", "V", "V", "V", "V", "V", "V", "V", "V", "V", "V", "V", "Rh", "Rh", "Rh", "Rh", "Rh", "Rh", "V", "V", "V", "V", "V", "V", "V", "V", "V", "V", "V", "V", "V", "V", "V", "V", "V", "V", "Rh", "Rh", "Rh", "Rh", "Rh", "Rh", "V", "V", "V", "V", "V", "V", "V", "V", "V", "V", "V", "V", "V", "V", "V", "V", "V", "V"], "cartesian_positions_angstrom": [[6.03, 2.039, -15.056], [2.007, 2.027, -15.055], [3.362, 6.055, -15.004], [4.678, 10.04, -15.007], [0.695, 10.065, -14.974], [7.342, 6.032, -14.97], [4.047, 0.546, -14.266], [3.992, 3.522, -14.265], [1.283, 7.528, -14.208], [1.376, 4.563, -14.218], [6.756, 8.574, -14.207], [6.66, 11.535, -14.219], [0.006, 2.029, -13.458], [4.016, 8.049, -13.378], [1.363, 0.03, -13.385], [6.67, 4.037, -13.378], [2.675, 10.076, -13.322], [5.364, 6.016, -13.31], [5.389, 10.523, -12.486], [2.649, 5.58, -12.487], [2.672, 2.43, -12.466], [5.364, 1.63, -12.464], [0.006, 6.397, -12.242], [0.01, 9.693, -12.243], [0.692, 3.918, -11.912], [6.03, 8.049, -11.9], [2.006, 8.051, -11.896], [7.348, 0.14, -11.905], [3.447, 0.03, -11.897], [4.586, 4.031, -11.889], [2.138, 2.087, -10.001], [5.893, 1.911, -9.989], [6.691, 6.036, -9.949], [1.463, 6.086, -9.911], [1.322, 9.976, -9.912], [6.568, 9.939, -9.905], [1.929, 0.014, -8.609], [6.101, 3.987, -8.604], [6.061, 7.965, -8.485], [1.998, 4.066, -8.511], [6.023, 11.959, -8.508], [1.959, 8.05, -8.471], [4.059, 4.054, -7.153], [3.963, 11.981, -7.15], [4.014, 8.018, -7.116], [8.01, 0.018, -7.075], [0.015, 3.986, -7.071], [8.015, 8.015, -7.008], [4.01, 2.004, -5.734], [4.02, 6.019, -5.683], [4.001, 10.016, -5.682], [8.02, 2.001, -5.65], [8.018, 5.99, -5.644], [8.021, 10.042, -5.647], [6.015, 10.024, -4.253], [6.015, 2.005, -4.253], [6.015, 6.015, -4.253], [2.005, 10.024, -4.253], [2.005, 2.005, -4.253], [2.005, 6.015, -4.253], [6.015, 0.0, -2.835], [6.015, 4.01, -2.835], [6.015, 8.019, -2.835], [2.005, 12.029, -2.835], [2.005, 4.01, -2.835], [2.005, 8.019, -2.835], [0.0, 8.019, -1.418], [0.0, 0.0, -1.418], [0.0, 4.01, -1.418], [4.01, 8.019, -1.418], [4.01, 0.0, -1.418], [4.01, 4.01, -1.418], [0.0, 10.024, 0.0], [0.0, 2.005, 0.0], [0.0, 6.015, 0.0], [4.01, 10.024, 0.0], [4.01, 2.005, 0.0], [4.01, 6.015, 0.0], [2.005, 6.015, 1.418], [2.005, 10.024, 1.418], [2.005, 2.005, 1.418], [6.015, 6.015, 1.418], [6.015, 10.024, 1.418], [6.015, 2.005, 1.418], [2.005, 8.019, 2.835], [2.005, 12.029, 2.835], [2.005, 4.01, 2.835], [6.015, 8.019, 2.835], [6.015, 12.029, 2.835], [6.015, 4.01, 2.835], [4.01, 4.01, 4.253], [4.01, 8.019, 4.253], [4.01, 0.0, 4.253], [8.019, 4.01, 4.253], [8.019, 8.019, 4.253], [8.019, 0.0, 4.253], [3.965, 6.033, 5.659], [4.026, 10.022, 5.71], [3.998, 1.985, 5.664], [8.007, 6.024, 5.644], [8.046, 10.05, 5.718], [8.045, 1.971, 5.681], [5.991, 6.055, 7.012], [6.015, 1.945, 7.045], [1.961, 6.004, 7.084], [2.023, 1.942, 7.127], [6.037, 10.093, 7.144], [2.035, 10.073, 7.165], [5.956, 4.01, 8.303], [1.933, 3.99, 8.483], [5.984, 8.031, 8.497], [1.835, 8.009, 8.556], [5.912, 0.051, 8.658], [2.344, 12.025, 8.696], [0.139, 0.074, 9.713], [3.906, 7.899, 9.804], [3.998, 4.029, 9.803], [7.881, 3.962, 9.839], [7.846, 7.799, 10.15], [4.182, 0.189, 10.455], [3.869, 9.982, 11.486], [7.813, 10.057, 11.49], [5.207, 2.117, 11.521], [6.418, 5.907, 11.568], [1.059, 2.007, 11.561], [2.549, 5.935, 11.613], [1.858, 11.566, 12.051], [1.818, 8.441, 12.107], [7.055, 0.426, 12.142], [7.206, 3.552, 12.24], [4.52, 7.521, 12.244], [4.454, 4.424, 12.252], [7.202, 7.956, 12.984], [3.134, 1.917, 13.006], [0.492, 5.965, 13.078], [4.502, 11.989, 13.061], [1.818, 3.954, 13.126], [5.838, 9.97, 13.116], [3.112, 9.468, 13.844], [0.533, 10.502, 13.838], [0.436, 1.426, 13.898], [3.191, 6.497, 13.944], [5.826, 2.44, 13.95], [5.838, 5.471, 13.971], [1.146, 7.975, 14.699], [2.489, 11.978, 14.692], [3.814, 3.942, 14.746], [5.191, 7.986, 14.745], [6.5, 11.972, 14.734], [7.845, 3.956, 14.766], [7.186, 9.486, 15.547], [1.823, 5.485, 15.582], [4.488, 1.46, 15.557], [7.181, 6.469, 15.567], [1.819, 2.43, 15.564], [4.483, 10.472, 15.563], [4.495, 5.962, 16.421], [7.165, 1.957, 16.414], [1.821, 9.972, 16.386], [5.829, 3.96, 16.428], [0.491, 11.973, 16.393], [3.156, 7.981, 16.404], [5.837, 8.471, 17.243], [0.486, 4.458, 17.267], [3.151, 0.439, 17.231], [0.495, 7.479, 17.248], [3.154, 3.468, 17.258], [5.836, 11.488, 17.24], [6.506, 5.973, 18.086], [1.152, 1.956, 18.075], [3.82, 9.97, 18.072], [2.49, 5.971, 18.092], [5.161, 1.961, 18.077], [7.84, 9.974, 18.065], [4.492, 7.472, 18.926], [7.173, 3.474, 18.937], [1.821, 11.487, 18.894], [4.5, 4.466, 18.939], [7.163, 0.441, 18.898], [1.818, 8.465, 18.937], [1.818, 3.967, 19.761], [4.49, 11.982, 19.72], [7.169, 7.971, 19.754], [3.156, 1.966, 19.742], [5.83, 9.968, 19.738], [0.484, 5.97, 19.77], [3.146, 6.461, 20.605], [5.822, 2.456, 20.593], [0.477, 10.459, 20.567], [5.844, 5.478, 20.607], [0.492, 1.481, 20.575], [3.165, 9.482, 20.59]]}, "structure_relaxed_in_r2scan": {"lattice_angstrom": [[8.019, 0.0, 0.0], [0.0, 12.029, 0.0], [0.47, -2.079, 36.458]], "species": ["Rh", "Rh", "Rh", "Rh", "Rh", "Rh", "V", "V", "V", "V", "V", "V", "V", "V", "V", "V", "V", "V", "V", "V", "V", "V", "V", "V", "As", "As", "As", "As", "As", "As", "Ga", "Ga", "Ga", "Ga", "Ga", "Ga", "As", "As", "As", "As", "As", "As", "Ga", "Ga", "Ga", "Ga", "Ga", "Ga", "As", "As", "As", "As", "As", "As", "Ga", "Ga", "Ga", "Ga", "Ga", "Ga", "As", "As", "As", "As", "As", "As", "Ga", "Ga", "Ga", "Ga", "Ga", "Ga", "As", "As", "As", "As", "As", "As", "Ga", "Ga", "Ga", "Ga", "Ga", "Ga", "As", "As", "As", "As", "As", "As", "Ga", "Ga", "Ga", "Ga", "Ga", "Ga", "As", "As", "As", "As", "As", "As", "Ga", "Ga", "Ga", "Ga", "Ga", "Ga", "As", "As", "As", "As", "As", "As", "Ga", "Ga", "Ga", "Ga", "Ga", "Rh", "As", "As", "As", "As", "As", "As", "V", "V", "V", "V", "V", "V", "V", "V", "V", "V", "V", "V", "V", "V", "V", "V", "V", "V", "Rh", "Rh", "Rh", "Rh", "Rh", "Rh", "V", "V", "V", "V", "V", "V", "V", "V", "V", "V", "V", "V", "V", "V", "V", "V", "V", "V", "Rh", "Rh", "Rh", "Rh", "Rh", "Rh", "V", "V", "V", "V", "V", "V", "V", "V", "V", "V", "V", "V", "V", "V", "V", "V", "V", "V"], "cartesian_positions_angstrom": [[5.999, 2.039, -15.052], [2.03, 2.017, -15.052], [3.32, 6.045, -15.017], [4.716, 10.044, -15.02], [0.666, 10.064, -14.992], [7.369, 6.028, -14.987], [4.025, 0.524, -14.245], [4.004, 3.536, -14.245], [1.296, 7.555, -14.172], [1.353, 4.535, -14.206], [6.743, 8.537, -14.175], [6.68, 11.554, -14.208], [0.006, 2.027, -13.457], [4.016, 8.044, -13.388], [1.373, 0.024, -13.364], [6.66, 4.031, -13.36], [2.686, 10.088, -13.354], [5.35, 6.002, -13.341], [5.37, 10.49, -12.483], [2.666, 5.602, -12.473], [2.648, 2.406, -12.464], [5.382, 1.646, -12.468], [-0.01, 6.426, -12.286], [0.027, 9.661, -12.281], [0.69, 3.922, -11.897], [6.021, 8.022, -11.895], [2.018, 8.078, -11.889], [7.344, 0.128, -11.894], [3.461, 0.013, -11.867], [4.572, 4.037, -11.866], [2.169, 2.069, -9.987], [5.852, 1.937, -9.985], [6.786, 6.09, -9.901], [1.519, 6.048, -9.954], [1.24, 9.934, -9.878], [6.538, 9.984, -9.943], [1.934, -0.021, -8.607], [6.094, 4.025, -8.606], [6.065, 8.007, -8.481], [2.003, 4.052, -8.497], [6.018, 11.979, -8.502], [1.949, 8.015, -8.469], [4.062, 4.056, -7.144], [3.962, 11.979, -7.143], [4.011, 8.018, -7.125], [8.014, 0.019, -7.078], [0.009, 3.984, -7.074], [8.014, 8.013, -7.0], [4.011, 2.003, -5.73], [4.019, 6.024, -5.679], [4.002, 10.011, -5.679], [8.02, 2.001, -5.65], [8.017, 5.988, -5.64], [8.02, 10.044, -5.644], [6.015, 10.024, -4.253], [6.015, 2.005, -4.253], [6.015, 6.015, -4.253], [2.005, 10.024, -4.253], [2.005, 2.005, -4.253], [2.005, 6.015, -4.253], [6.015, 0.0, -2.835], [6.015, 4.01, -2.835], [6.015, 8.019, -2.835], [2.005, 12.029, -2.835], [2.005, 4.01, -2.835], [2.005, 8.019, -2.835], [0.0, 8.019, -1.418], [0.0, 0.0, -1.418], [0.0, 4.01, -1.418], [4.01, 8.019, -1.418], [4.01, 0.0, -1.418], [4.01, 4.01, -1.418], [0.0, 10.024, 0.0], [0.0, 2.005, 0.0], [0.0, 6.015, 0.0], [4.01, 10.024, 0.0], [4.01, 2.005, 0.0], [4.01, 6.015, 0.0], [2.005, 6.015, 1.418], [2.005, 10.024, 1.418], [2.005, 2.005, 1.418], [6.015, 6.015, 1.418], [6.015, 10.024, 1.418], [6.015, 2.005, 1.418], [2.005, 8.019, 2.835], [2.005, 12.029, 2.835], [2.005, 4.01, 2.835], [6.015, 8.019, 2.835], [6.015, 12.029, 2.835], [6.015, 4.01, 2.835], [4.01, 4.01, 4.253], [4.01, 8.019, 4.253], [4.01, 0.0, 4.253], [8.019, 4.01, 4.253], [8.019, 8.019, 4.253], [8.019, 0.0, 4.253], [3.983, 6.032, 5.656], [4.036, 10.021, 5.703], [3.992, 1.989, 5.668], [8.029, 6.021, 5.639], [8.066, 10.052, 5.7], [8.04, 1.977, 5.672], [6.018, 6.056, 7.002], [6.014, 1.93, 7.045], [1.982, 6.006, 7.083], [2.01, 1.922, 7.135], [6.066, 10.109, 7.121], [2.046, 10.084, 7.168], [5.961, 4.015, 8.303], [1.934, 3.989, 8.479], [6.076, 8.038, 8.465], [1.922, 8.002, 8.546], [5.928, 0.042, 8.643], [2.324, 12.024, 8.704], [0.116, 0.036, 9.724], [4.023, 7.904, 9.797], [4.0, 4.035, 9.808], [7.881, 3.949, 9.848], [7.926, 7.823, 10.138], [4.203, 0.166, 10.479], [3.833, 9.964, 11.512], [7.788, 10.047, 11.51], [5.214, 2.1, 11.505], [6.397, 5.93, 11.542], [1.066, 2.011, 11.554], [2.517, 5.922, 11.591], [1.84, 11.543, 12.031], [1.756, 8.397, 12.083], [7.083, 0.422, 12.204], [7.195, 3.563, 12.246], [4.47, 7.525, 12.258], [4.435, 4.408, 12.269], [7.194, 7.948, 13.025], [3.141, 1.924, 13.02], [0.477, 5.964, 13.078], [4.477, 12.004, 13.054], [1.815, 3.956, 13.14], [5.813, 9.974, 13.14], [3.088, 9.474, 13.856], [0.525, 10.505, 13.847], [0.434, 1.453, 13.897], [3.142, 6.469, 13.947], [5.793, 2.434, 13.934], [5.838, 5.48, 13.942], [1.154, 7.973, 14.726], [2.459, 11.98, 14.697], [3.822, 3.955, 14.769], [5.141, 7.971, 14.741], [6.515, 11.982, 14.742], [7.81, 3.956, 14.765], [7.165, 9.482, 15.547], [1.806, 5.468, 15.591], [4.481, 1.444, 15.563], [7.153, 6.486, 15.577], [1.803, 2.444, 15.575], [4.474, 10.48, 15.546], [4.489, 5.969, 16.424], [7.158, 1.954, 16.415], [1.805, 9.972, 16.389], [5.82, 3.959, 16.415], [0.476, 11.978, 16.399], [3.156, 7.975, 16.406], [5.826, 8.471, 17.248], [0.466, 4.461, 17.272], [3.137, 0.444, 17.234], [0.482, 7.481, 17.257], [3.154, 3.466, 17.272], [5.819, 11.477, 17.243], [6.494, 5.967, 18.1], [1.143, 1.957, 18.086], [3.81, 9.974, 18.069], [2.482, 5.969, 18.098], [5.157, 1.954, 18.082], [7.83, 9.973, 18.074], [4.489, 7.476, 18.919], [7.169, 3.466, 18.933], [1.818, 11.48, 18.9], [4.484, 4.461, 18.927], [7.157, 0.442, 18.905], [1.807, 8.461, 18.925], [1.811, 3.968, 19.774], [4.485, 11.978, 19.744], [7.163, 7.966, 19.767], [3.148, 1.955, 19.748], [5.823, 9.973, 19.742], [0.479, 5.967, 19.776], [3.145, 6.461, 20.61], [5.805, 2.473, 20.597], [0.469, 10.47, 20.583], [5.829, 5.471, 20.613], [0.485, 1.456, 20.589], [3.173, 9.456, 20.587]]}}], "notes_on_the_results": {"notes": ["in cell 1 the two interfaces together are rich in the semiconductor's anions, as the search could choose among a face's endings and add atoms; a real contact with fewer to draw on could have another barrier", "the search could add or remove atoms at the chemical potentials given, as if from a reservoir, and the interface energy includes what that gained; had the two crystals been their only source, with pure elements left over, the same cells would give 1.27 J/m², or less if those elements reacted in turn", "the calculated gap is 0.2 to 0.4 eV narrower than the measured one"]}, "run_times": ["structure search with the learned potential PET-MAD, 2 runs (185 to 192 atoms): 1,297 to 1,362 s each on 16 vCPUs (AMD EPYC).", "r²SCAN relaxation in our DFT code (192 atoms): 151 s on 60 vCPUs (AMD EPYC).", "r²SCAN single point in our DFT code (192 atoms): 311 s on 60 vCPUs (AMD EPYC)."]}